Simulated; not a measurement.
{"formula": "Pd2AgGa6", "space_group": "C2/m", "property": "Bader charges", "method": {"name": "r²SCAN, with Bader's analysis of the density", "program": "our DFT code", "known_error": "In our tests on over 100 crystals, our DFT code's and VASP's mean charges of an element differed by 0.01 e in the median, and by about 0.3 e at most, in perchlorates, where our DFT code's match a calculation with all the electrons."}, "notes": ["Sites are numbered by element in the order of the structure's list, and are given only where an element's atoms differ by 0.05 e or more.", "A Bader charge is not an oxidation state: in a salt it's usually smaller, and in an alloy it also counts how the atoms share the space.", "Our own script averages the atoms' charges, and gives any maximum of the density on a bond between two like atoms of a non-metal or metalloid to those atoms.", "Electrons between the atoms, as in an electride, count as an atom's unless the density has a maximum there."], "values": {"mean_charges_e": {"Pd": -0.52, "Ag": -0.18, "Ga": 0.2}, "charges_of_unlike_sites_e": {"Ga1": 0.21, "Ga2": 0.25, "Ga3": 0.14}, "mean_basin_volumes_Å3": {"Pd": 17.6, "Ag": 17.2, "Ga": 16.5}}, "structure": {"cell": {"a": 14.098, "b": 3.294, "c": 7.516, "beta": 119.94}, "sites": [["Pd", "4i", 0.3363, 0, 0.6707], ["Ag", "2a", 0, 0, 0], ["Ga", "4i", 0.0338, 0, 0.3775], ["Ga", "4i", 0.2975, 0, 0.2998], ["Ga", "4i", 0.3563, 0, 0.037]], "relaxed_in": "r²SCAN", "starting_structure": "a calculated one from the Alexandria database"}, "ground_state": {"method": "r²SCAN", "program": "our DFT code", "energy_above_hull_meV_per_atom": 91, "magnetic_order": "none"}, "run_times": {"this_property": ["Our DFT code, r²SCAN single point with Bader charges (9 atoms, 640 k-points): 19 s on 16 vCPUs (AMD EPYC)."]}}